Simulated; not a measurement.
{"formula": "Cr2Pd9Cu", "space_group": "P4/mmm", "property": "electric field gradients and quadrupole couplings", "method": {"name": "r²SCAN", "program": "our DFT code", "known_error": "In our tests on 74 crystals, none a known magnet or with a U, 83 quadrupole couplings lay typically 10% from the measured ones, but small ones can be far off, and in four salts with nearly degenerate d orbitals Fe's Mössbauer splittings were mostly 1.6 to 3 times too large."}, "notes": ["The gradients are for atoms at rest. Vzz is the tensor's principal value of largest size. A coupling is the size of eQVzz/h, for the isotope's tabulated quadrupole moment Q (Stone, IAEA, INDC(NDS)-0833, 2021). A site's number counts its element's sites in the structure's order.", "The gradients are those of the magnetic state, whose order, uneven filling of the orbitals or slight distortion can give a site a gradient or an asymmetry that the structure's symmetry forbids. Where it makes a site's atoms differ, the largest is given. An NQR line leaves out the hyperfine field of that order, which would split it.", "The remaining notes are on the crystal's structure and ground state.", "r²SCAN puts the magnetic metals Cr, Fe and Co too low in energy beside many of their compounds, so one that has been made can seem unstable, most of all where that element is among its competing phases.", "r²SCAN can give a metal moments that are too large, or that the real one lacks, and can choose the wrong order."], "caution": "Some of these results are doubtful; see the notes after them.", "structure": {"cell": {"a": 3.879, "c": 11.602}, "sites": [["Cr", "2g", 0, 0, 0.3308], ["Pd", "1c", 0.5, 0.5, 0], ["Pd", "2e", 0, 0.5, 0.5], ["Pd", "2h", 0.5, 0.5, 0.3321], ["Pd", "4i", 0, 0.5, 0.1643], ["Cu", "1a", 0, 0, 0]], "relaxed_in": "r²SCAN", "starting_structure": "a calculated one from the Alexandria database"}, "values": {"sites": {"Cr": {"Vzz_1e21_V_per_m2": 0.54, "asymmetry": 0.0, "isotope": "53Cr", "quadrupole_coupling_size_MHz": 1.95, "highest_NQR_line_MHz": 0.975}, "Pd1": {"Vzz_1e21_V_per_m2": 1.16, "asymmetry": 0.0, "isotope": "105Pd", "quadrupole_coupling_size_MHz": 18.5, "highest_NQR_line_MHz": 5.56}, "Pd2": {"Vzz_1e21_V_per_m2": -3.3, "asymmetry": 0.09, "isotope": "105Pd", "quadrupole_coupling_size_MHz": 52.6, "highest_NQR_line_MHz": 15.8}, "Pd3": {"Vzz_1e21_V_per_m2": -3.77, "asymmetry": 0.0, "isotope": "105Pd", "quadrupole_coupling_size_MHz": 60.2, "highest_NQR_line_MHz": 18.1}, "Pd4": {"Vzz_1e21_V_per_m2": -1.38, "asymmetry": 0.25, "isotope": "105Pd", "quadrupole_coupling_size_MHz": 21.9, "highest_NQR_line_MHz": 6.51}, "Cu": {"Vzz_1e21_V_per_m2": 0.32, "asymmetry": 0.0, "Vzz_axis": "along c", "isotope": "63Cu", "quadrupole_coupling_size_MHz": 1.72, "highest_NQR_line_MHz": 0.859}}}, "ground_state": {"method": "r²SCAN", "program": "our DFT code", "energy_above_hull_meV_per_atom": 6, "magnetic_order": "antiferromagnetic"}, "notes_on_the_results": {"notes": ["By Löwdin's projections, Cu's d orbitals hold 9.78 electrons, and dxy + dx²−y² − (dxz + dyz)/2 − dz² is 0.00, with z along the axis of Vzz. These counts move charge from anions to cations, so they compare only between sites with like neighbours, and to about 0.03 electron. A positive imbalance makes Vzz more positive, but uneven p orbitals, which aren't counted, often outweigh it.", "The gradient at Pd1, Pd2, Pd3 and Pd4 is what is left of large parts that cancel. In our repeats of gradients over 0.3 × 10²¹ V/m² that passed our other checks, our DFT code's and VASP's sizes differed by over a quarter at 3 of 36 sites of Pd and 12 of 55 of Pt.", "At Cr, Pd1, Pd2, Pd3 and Pd4, a coarser mesh of k-points may change the gradient by up to a quarter, or by 0.04 × 10²¹ V/m² where it is small."]}, "run_times": {"this_property": ["Our DFT code, r²SCAN single point with electric field gradients, 2 runs (24 atoms, spin-polarised): 75 s (294 k-points) and 1.7 min (512 k-points) on 16 vCPUs (AMD EPYC).", "Our DFT code, r²SCAN single point (24 atoms, 294 k-points, spin-polarised): 2.2 min on 16 vCPUs (Intel Xeon).", "Together these used 83 vCPU-minutes."]}}